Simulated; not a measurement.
{"formula": "YAu2", "space_group": "I4/mmm", "property": "relaxed structure and ground state", "method": {"name": "r²SCAN", "program": "ABINIT 10.8.3", "in_general": "The crystal is relaxed with density functional theory in ABINIT, a plane-wave PAW code, using r²SCAN, a meta-GGA functional, with spin. DFT starts from a learned potential's guess (PET-MAD or PET-OMat) where that lies near the starting structure, and from the starting structure too where the guess goes far. A few collinear magnetic orders are tried wherever a moment survives, and the relaxation keeps the starting symmetry unless such an order lowers it. All this is at 0 K, for perfectly ordered crystals, without zero-point energy, spin–orbit coupling, a Hubbard U or long-range dispersion forces. ABINIT's PAW files are the JTH set, which was made with PBE."}, "values": {"volume_Å3_per_atom": 20.88, "density_g_per_cm3": 12.8, "formation_energy_eV_per_atom": -0.927, "band_gap_eV": 0.0, "magnetic_order": "none"}, "structure": {"cell": {"a": 3.728, "c": 9.012}, "sites": [["Y", "2a", 0, 0, 0], ["Au", "4e", 0, 0, 0.3349]], "relaxed_in": "r²SCAN", "starting_structure": "a calculated one from the Materials Project", "before_relaxation": {"space_group": "I4/mmm", "cell": {"a": 3.723, "c": 9.031}, "sites": [["Y", "2a", 0, 0, 0], ["Au", "4e", 0, 0, 0.3349]]}}, "notes_on_the_results": {"notes": ["Relaxed YAu₂: space group I4/mmm, 3 atoms in the primitive cell, 20.88 Å³ per atom, 12.80 g/cm³", "Neighbours: Y has 10 Au (2 at 3.02 and 8 at 3.03 Å). Au has 5 Au (1 at 2.98 and 4 at 3.05 Å) and 5 Y (1 at 3.02 and 4 at 3.03 Å). The shortest Y–Y distance is 3.73 Å.", "Formation energy: −0.927 eV per atom, from hcp Y (space group P6_3/mmc, ferromagnetic in r²SCAN, unlike the real metal; the moments lower it by about 40 meV per atom) and fcc Au (space group Fm-3m).", "Magnetism: no moments. No lower state came from starting with parallel spins.", "Band gap (r²SCAN): none, so it is a metal. The density of states at the Fermi level, averaged over about 0.1 eV, is 0.35 per eV per atom."]}, "run_times": {"this_calculation": ["ABINIT, r²SCAN single point, 3 runs (3 atoms, light settings): from 54 s (400 k-points) to 98 s (400 k-points, spin-polarised) on 16 vCPUs (Intel Xeon), summing to 3.6 min.", "The learned potential PET-OMat, finite-difference Hessian to precondition DFT's relaxation, 2 runs (3 atoms): 9 to 13 s each on 4 vCPUs.", "ABINIT, r²SCAN relaxation, 2 runs (3 atoms, 2 steps): 2.0 min (288 k-points) and 3.4 min (1,728 k-points) on 16 vCPUs.", "ABINIT, r²SCAN single point with band energies (3 atoms, 864 k-points, bands at 153 k-points): 2.0 min on 16 vCPUs (AMD EPYC).", "Together these used 3.0 vCPU-hours."]}}